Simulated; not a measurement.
{"formula": "Ca2PdGe", "space_group": "P2_1/m", "property": "Bader charges", "method": {"name": "r²SCAN, with Bader's analysis of the density", "program": "our DFT code", "known_error": "In our tests on over 100 crystals, our DFT code's and VASP's mean charges of an element differed by 0.01 e in the median, and by about 0.3 e at most, in perchlorates, where our DFT code's match a calculation with all the electrons."}, "notes": ["A Bader charge is not an oxidation state: in a salt it's usually smaller, and in an alloy it also counts how the atoms share the space.", "Our own script averages the atoms' charges, and gives any maximum of the density on a bond between two like atoms of a non-metal or metalloid to those atoms.", "Electrons between the atoms, as in an electride, count as an atom's unless the density has a maximum there."], "values": {"mean_charges_e": {"Ca": 1.36, "Pd": -1.34, "Ge": -1.38}, "mean_basin_volumes_Å3": {"Ca": 15.6, "Pd": 33.1, "Ge": 35.3}}, "structure": {"cell": {"a": 5.44, "b": 4.56, "c": 8.237, "beta": 102.69}, "sites": [["Ca", "2e", 0.2136, 0.25, 0.4348], ["Ca", "2e", 0.716, 0.25, 0.9213], ["Pd", "2e", 0.1731, 0.25, 0.7779], ["Ge", "2e", 0.6681, 0.25, 0.2745]], "relaxed_in": "r²SCAN", "starting_structure": "a calculated one from the Alexandria database"}, "ground_state": {"method": "r²SCAN", "program": "our DFT code", "energy_above_hull_meV_per_atom": 54, "magnetic_order": "none"}, "run_times": {"this_property": ["Our DFT code, r²SCAN single point with Bader charges (8 atoms, 432 k-points): 9 s on 16 vCPUs (AMD EPYC)."]}}